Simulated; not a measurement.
{"formula": "K2U(PO4)2", "space_group": "P-3", "property": "band gap", "method": {"name": "HSE06, without phonons or spin–orbit coupling", "program": "dft", "known_error": "We have no test on such magnets, and in our tests on four magnetic dioxides of actinides HSE06 missed the measured gap by 0.3 eV on average."}, "notes": ["Spin–orbit coupling, which is left out, splits a partly filled f shell, and may change this gap markedly.", "The remaining notes are on the crystal's structure and ground state.", "The ground state's moments on uranium are the spins alone, without the orbital moments that spin–orbit coupling brings. The real moments on uranium, and their order, may be quite different, or they may vanish.", "r²SCAN+U can choose the wrong magnetic order, or give one to a crystal that really has none."], "caution": "The crystal's structure or ground state is in some doubt; see the notes after the results.", "values": {"band_gap_eV": 3.56, "gap_type": "direct", "valence_top_at": "L", "conduction_bottom_at": "L", "least_direct_gap_eV": 3.56, "band_gap_with_spin_orbit_eV": null, "sizes_of_the_largest_moments_within_atomic_spheres_μB": {"U": 1.71}}, "structure": {"cell": {"a": 5.21, "c": 9.422}, "sites": [["K", "2d", "1/3", "2/3", 0.3567], ["U", "1a", 0, 0, 0], ["P", "2d", "1/3", "2/3", 0.7952], ["O", "2d", "1/3", "2/3", 0.6349], ["O", "6g", 0.0702, 0.3748, 0.8537]], "relaxed_in": "r²SCAN+U (U = 1 eV on uranium)", "starting_structure": "a guess, made by putting other elements into another crystal's structure, and relaxing or resizing it with learned potentials"}, "ground_state": {"method": "r²SCAN+U", "program": "dft", "energy_above_hull_meV_per_atom": 0, "band_gap_eV": 2.12, "band_gap_with_spin_orbit_eV": 1.79, "magnetic_order": "ferromagnetic", "kind_of_order_is_decided_in_this_method": false}, "notes_on_the_results": {"notes": ["Both edges belong to the majority spin.", "HSE06 with spin–orbit coupling isn't set up here for magnets. The change that the coupling makes in r²SCAN+U would leave a gap of 3.22 eV, but what it does to this partly filled shell there needn't hold in HSE06.", "The remaining notes are on the crystal's structure and ground state.", "The magnetic order is undecided, since the lowest states are too close to rank with confidence."]}, "run_times": {"this_property": ["HSE06 single point with band energies, 2 runs (13 atoms, 36 k-points, bands at 2 k-points, spin-polarised): 1.8 to 2.1 min each on 16 vCPUs (Intel Xeon).", "PBEsol+U single point, 2 runs (13 atoms, 12 k-points, spin-polarised): 9 to 12 s each on 4 vCPUs (Intel Xeon).", "PBEsol+U search for the lowest filling of the orbitals (13 atoms, 12 k-points, spin-polarised, light settings): 33 s on 4 vCPUs (Intel Xeon).", "Together these used 65 vCPU-minutes."]}}